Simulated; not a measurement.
{"title": "The residual resistivity of amorphous Mo36Si24N40", "composition, at.%": {"Mo": 35.7, "Si": 24.3, "N": 40.0}, "series": ["The residual resistivity of amorphous Mo–Si–N with Mo:Si about 3:2", "The residual resistivity of amorphous Mo–Si–N with about 40 at.% N"], "method": "The Kubo–Greenwood formula, summed by our own script on the levels and velocities of plane-wave PAW DFT in VASP 6.6.1, in r²SCAN, PBEsol and LDA, all on structures that PBEsol relaxed at 520 eV on 2×2×2 k-points. Each method has one self-consistent run on each cell, on 8 other inequivalent k-points, at 400 eV, with a Gaussian smearing of 0.1 eV and the PBE PAW datasets N, Si and Mo. The runs have no spin, and no moments were tried. A periodic cell conducts perfectly by itself, so each one's conductivity, as a mean over directions, was summed with an added scattering rate η of 0.1 to 0.5 eV (a Lorentzian's half width), and fitted to 1/(ρ + aη) + cη. The result is the cells' mean ρ, and the extrapolation is our own. The atoms are at rest, so it leaves out phonons, as well as grain boundaries, surfaces, spin–orbit coupling and localisation beyond the cell.", "structures found by": "Three glasses of 140 atoms in a cube were quenched on the learned potential PET-MAD-XS, which has no spin, with every mass set to 40 u. Each random packing was held at 4200 K for 4 ps, cooled to 1260 K at a fixed volume, in 20 ps, and then further at zero pressure. The learned potential PET-MAD relaxed its atoms, and PBEsol then relaxed those and its volume. That is a far faster quench than any real one, and a deposited film may be less dense, differently ordered, partly crystalline or of several phases.", "our tests": "We haven't tested the size of the glass's cell, or the speed of its quench.", "lab check": "This method missed its lab check on glasses. r²SCAN (or PBEsol, for one with moments) was off by a factor of 1.5 on average, where our limit for passing is 1.35, against the measured resistivities of 14 amorphous alloys of transition metals with Si, Al or N. It was too low for 12 of them, and sevenfold too low for the richest in Si. It also put two of Ti with Si in the wrong order, among three pairs that differ only in composition. All were of two elements, only one had N, and none had Cu, Ru, Rh, Ir, B, C, O or two transition metals.", "doubts": ["In our lab check, glasses with 65% of Si or more came out too low, by up to sevenfold.", "Some of these results are doubtful; see the notes after them."], "results": {"r²SCAN": {"the residual resistivity, in µΩ·cm": 410, "the same from each cell alone, µΩ·cm": [346, 441, 442], "the same from η of 0.2 to 0.6 eV, µΩ·cm": 396, "states at the Fermi level, per eV and atom": 0.35}, "PBEsol": {"the residual resistivity, in µΩ·cm": 372, "the same from each cell alone, µΩ·cm": [322, 398, 395], "the same from η of 0.2 to 0.6 eV, µΩ·cm": 361, "states at the Fermi level, per eV and atom": 0.38}, "LDA": {"the residual resistivity, in µΩ·cm": 369, "the same from each cell alone, µΩ·cm": [319, 395, 392], "the same from η of 0.2 to 0.6 eV, µΩ·cm": 359, "states at the Fermi level, per eV and atom": 0.38}}, "the methods' range, as % of their mean": 11, "each element's rough share of the states at the Fermi level within the atoms' spheres, in r²SCAN, %": {"Mo": 87, "Si": 4, "N": 9}, "the relaxed cells, in PBEsol": {"density, g/cm³": 6.26, "shortest and typical distance from an atom of the first element to the nearest of the second, Å": {"Si–Si": [2.29, 2.64], "Si–Mo": [2.36, 2.52], "Si–N": [1.67, 1.75], "Mo–Mo": [2.25, 2.68], "Mo–N": [1.85, 2.03], "N–N": [2.4, 2.64]}}, "the first cell": {"vectors, Å": [[11.94, 0.0, 0.0], [0.0, 11.94, 0.0], [0.0, 0.0, 11.94]], "atoms, Å": [["N", 11.71, 4.19, 1.32], ["N", 10.72, 3.83, 9.62], ["N", 4.77, 4.93, 9.73], ["N", 4.51, 7.47, 7.07], ["N", 5.82, 0.32, 7.52], ["N", 0.26, 10.0, 2.62], ["N", 7.62, 6.99, 8.34], ["N", 11.34, 4.1, 3.89], ["N", 1.68, 6.22, 2.43], ["N", 8.52, 8.08, 10.61], ["N", 9.96, 8.32, 3.63], ["N", 6.72, 3.78, 5.31], ["N", 8.71, 10.44, 11.59], ["N", 4.67, 5.53, 0.49], ["N", 0.53, 1.66, 4.37], ["N", 1.8, 5.84, 6.04], ["N", 3.99, 10.95, 1.66], ["N", 2.46, 0.16, 3.96], ["N", 1.83, 0.34, 8.32], ["N", 7.2, 0.89, 10.88], ["N", 2.19, 4.87, 10.62], ["N", 3.42, 10.88, 6.32], ["N", 9.23, 10.45, 8.15], ["N", 6.84, 3.48, 0.44], ["N", 4.72, 10.11, 3.96], ["N", 9.12, 0.84, 0.84], ["N", 7.14, 10.32, 2.74], ["N", 5.61, 7.62, 10.3], ["N", 10.71, 11.87, 4.11], ["N", 4.98, 1.67, 5.7], ["N", 3.95, 9.85, 10.85], ["N", 6.37, 9.49, 0.29], ["N", 4.54, 2.53, 0.76], ["N", 11.44, 1.37, 6.87], ["N", 5.12, 2.11, 10.32], ["N", 2.31, 7.51, 11.72], ["N", 6.9, 11.76, 4.83], ["N", 5.8, 9.66, 6.63], ["N", 6.67, 7.48, 2.11], ["N", 6.48, 0.86, 1.48], ["N", 6.38, 10.29, 9.57], ["N", 7.06, 5.78, 11.06], ["N", 2.68, 6.91, 9.12], ["N", 11.06, 9.35, 11.82], ["N", 2.63, 8.24, 4.62], ["N", 7.43, 3.53, 9.76], ["N", 1.54, 2.18, 10.34], ["N", 5.98, 3.44, 7.76], ["N", 3.73, 8.09, 2.11], ["N", 5.28, 4.39, 2.8], ["N", 0.69, 10.03, 5.91], ["N", 4.07, 4.36, 5.59], ["N", 8.48, 2.69, 3.32], ["N", 2.36, 1.96, 6.42], ["N", 8.6, 5.58, 2.75], ["N", 8.58, 2.34, 7.68], ["Si", 10.51, 4.51, 5.43], ["Si", 0.28, 1.09, 0.82], ["Si", 2.24, 1.82, 4.66], ["Si", 3.98, 11.54, 3.3], ["Si", 7.15, 5.38, 5.83], ["Si", 2.77, 11.87, 0.75], ["Si", 8.07, 8.91, 0.18], ["Si", 5.35, 6.01, 10.93], ["Si", 4.8, 1.85, 3.87], ["Si", 7.94, 4.33, 11.28], ["Si", 3.55, 11.31, 9.88], ["Si", 11.36, 7.16, 3.97], ["Si", 6.51, 7.19, 4.25], ["Si", 8.84, 9.01, 5.78], ["Si", 0.19, 7.87, 8.3], ["Si", 2.98, 7.96, 7.79], ["Si", 5.29, 3.32, 6.2], ["Si", 7.74, 3.86, 8.02], ["Si", 10.94, 1.45, 5.21], ["Si", 5.56, 9.28, 10.72], ["Si", 6.64, 0.97, 6.09], ["Si", 5.32, 4.02, 1.11], ["Si", 6.15, 1.86, 0.05], ["Si", 2.93, 2.55, 1.58], ["Si", 9.8, 2.35, 0.39], ["Si", 9.35, 6.37, 1.32], ["Si", 10.55, 7.49, 6.42], ["Si", 7.26, 7.09, 10.0], ["Si", 10.84, 11.79, 9.35], ["Si", 5.66, 3.48, 9.44], ["Si", 1.04, 1.78, 7.63], ["Si", 2.81, 7.21, 3.28], ["Si", 3.15, 5.18, 9.09], ["Si", 10.59, 5.64, 9.22], ["Mo", 2.6, 5.8, 0.64], ["Mo", 7.24, 10.41, 7.67], ["Mo", 8.95, 11.45, 5.09], ["Mo", 6.59, 9.76, 4.67], ["Mo", 1.05, 7.95, 5.9], ["Mo", 7.79, 11.34, 1.18], ["Mo", 2.37, 4.07, 6.83], ["Mo", 11.27, 9.83, 4.41], ["Mo", 3.69, 6.37, 5.45], ["Mo", 11.78, 9.56, 9.98], ["Mo", 9.14, 8.48, 8.53], ["Mo", 3.26, 3.93, 3.68], ["Mo", 8.69, 1.73, 9.65], ["Mo", 1.22, 3.6, 0.03], ["Mo", 3.71, 0.53, 7.23], ["Mo", 4.13, 9.16, 5.73], ["Mo", 7.23, 4.27, 3.41], ["Mo", 0.82, 10.29, 0.71], ["Mo", 8.17, 8.59, 2.65], ["Mo", 10.44, 4.68, 11.63], ["Mo", 8.95, 6.64, 4.66], ["Mo", 10.43, 11.43, 11.8], ["Mo", 8.99, 5.85, 7.33], ["Mo", 11.84, 6.23, 1.55], ["Mo", 10.83, 8.54, 1.75], ["Mo", 10.44, 7.36, 11.13], ["Mo", 5.05, 6.45, 2.42], ["Mo", 0.57, 2.85, 2.72], ["Mo", 9.49, 0.46, 7.38], ["Mo", 2.24, 8.84, 10.1], ["Mo", 0.88, 6.51, 10.38], ["Mo", 3.28, 1.73, 11.15], ["Mo", 11.3, 2.07, 10.44], ["Mo", 11.05, 9.91, 7.21], ["Mo", 8.26, 11.25, 9.85], ["Mo", 0.87, 3.84, 9.26], ["Mo", 9.69, 1.12, 2.79], ["Mo", 8.59, 2.48, 5.45], ["Mo", 9.96, 4.06, 2.37], ["Mo", 6.54, 7.71, 6.68], ["Mo", 3.04, 9.25, 0.63], ["Mo", 5.83, 0.33, 9.42], ["Mo", 10.5, 3.13, 7.68], ["Mo", 0.68, 11.94, 3.03], ["Mo", 7.17, 1.08, 3.28], ["Mo", 1.23, 0.02, 10.37], ["Mo", 1.06, 5.27, 4.26], ["Mo", 0.15, 5.56, 7.15], ["Mo", 5.46, 9.19, 2.15], ["Mo", 1.91, 10.3, 7.62]]}, "notes_on_the_results": {"doubts": ["Above about 300 µΩ·cm, localisation and the functionals' too small gaps matter, so the true value may be far higher.", "Its Si atoms have on average 2.1 N within 2.2 Å. So fast a quench keeps much of the melt's chemical order, and a real film may have more such bonds, and another resistivity."]}, "run_times": ["melting and quenching, on the learned potential PET-MAD-XS, 3 runs (140 atoms): 1,261 to 1,280 s each on 4 vCPUs (AMD EPYC).", "relaxations with the learned potential PET-MAD, and not DFT, 3 runs (140 atoms): 29 to 38 s each on 4 vCPUs (AMD EPYC, Intel Xeon).", "PBEsol relaxation, in VASP, 8 runs (140 atoms): 439 to 3,302 s each on 32 vCPUs (AMD EPYC, Intel Xeon).", "r²SCAN single point with optical matrix elements, in VASP, 3 runs (140 atoms): 806 to 980 s each on 32 vCPUs (AMD EPYC).", "PBEsol single point with optical matrix elements, in VASP, 3 runs (140 atoms): 544 to 781 s each on 32 vCPUs (AMD EPYC, Intel Xeon).", "LDA single point with optical matrix elements, in VASP, 3 runs (140 atoms): 396 to 574 s each on 32 vCPUs (AMD EPYC, Intel Xeon)."]}